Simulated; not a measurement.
{"formula": "SrZnO2", "space_group": "Pnma", "property": "a calculation that gave no result", "of": {"calculation": "a search for hops in a learned potential", "settings": {"ion": "O", "by": "interstitial"}}, "method": {"name": "a search for hops in a learned potential, for the crystal as relaxed in r²SCAN", "program": "UPET 0.3.1, and the DFT code"}, "notes": ["The remaining notes are on the crystal's structure and ground state.", "The gap in r²SCAN is typically 20 to 30% too narrow, by our tests."], "caution": "The crystal's structure or ground state is in some doubt; see the notes after the results.", "structure": {"cell": {"a": 5.818, "b": 3.337, "c": 11.331}, "sites": [["Sr", "4c", 0.1924, 0.25, 0.1311], ["Zn", "4c", 0.2935, 0.25, 0.8689], ["O", "4c", 0.049, 0.25, 0.7418], ["O", "4c", 0.2619, 0.25, 0.4585]], "relaxed_in": "r²SCAN", "starting_structure": "a measured one from the Crystallography Open Database"}, "ground_state": {"method": "r²SCAN", "program": "dft", "energy_above_hull_meV_per_atom": 0, "magnetic_order": "none"}, "notes_on_the_results": {"notes": ["No barrier is given for interstitial O, since the search in the learned potential failed to reach the saddle of a hop that may decide the barrier, and a second search, in PET-OMat, gave no sound path either. So DFT had no sound path to calculate. The search ran in the learned potential PET-MAD, in a supercell of 64 atoms that repeats every 8.9 Å, with the crystal's lattice held. The interstitial and its saddles were then relaxed again in a cell of 256 atoms (16.2 Å), whose energies are given. The potential has no notion of charge. The interstitial can rest in several forms. Form A is at (0.10, 0.10, 0.47), with 1 Zn at 2.00 Å and 1 O at 1.49 Å. Form B, which is 0.46 eV higher, is at (0.07, 0.12, 0.80), with 1 Zn at 2.00 Å and 1 O at 1.45 Å. Energies are counted from the interstitial's lowest form. The interstitial's lowest hops are one from form A to form A, in which 2 atoms move together, by 3.98 and 1.09 Å, with its saddle at 0.95 eV; one from form A to form B, in which 2 atoms move together, by 2.39 and 1.09 Å, at 1.34 eV; one from form A to form B, in which 2 atoms move together, by 2.52 and 2.39 Å, at 1.36 eV; one from form A to form B, in which 2 atoms move together, by 2.93 and 2.52 Å, at 1.53 eV; one from form A to form B, in which 2 atoms move together, by 3.08 and 0.80 Å, at 1.54 eV in the smaller cell. A saddle that is given only for the smaller cell couldn't be followed into the larger. Of 40 candidate hops, 16 were followed to a saddle. As the potential relaxes them, without DFT, the hops that it followed to a saddle cross the crystal along b at 0.95 eV, which is at best an upper limit. That figure doesn't count as a value. Halfway along, and roughly relaxed by the potential in the smaller cell, 3 hops whose saddles weren't reached lie at 0.28 eV (though its saddle is probably over 0.47), 0.45 eV and 0.69 eV. The search broke down there, so that is no result. Every barrier, place, length and energy here, but the perfect crystal's, comes from structures that the learned potential relaxed and DFT didn't. Fixed settings of the search for hops, unless a run says otherwise: BFGS relaxes the defect's forms to 0.015 eV/Å or for 150 steps, whichever comes first. A band starts with 5 to 9 images between its ends, and has springs of 1 eV/Å² and the improved tangent. FIRE moves it to 0.3 eV/Å or for 25 steps, and then, with its top image climbing and looser limits for the others, to 0.04 eV/Å or for 80 steps. A band that passes a resting place is split there. A top image that hasn't settled is then moved on its own, by BFGS. A hop is given up if its ends relax to other places, if over 0.12 eV/Å is left on its top image, or if an atom jumps over 2.2 Å between images. In a larger cell BFGS relaxes each form and saddle to 0.01 eV/Å or for 110 steps, with a saddle kept from moving along its band. Any band still running 120 minutes into the search is stopped, and so is any relaxation at 180 minutes. Within one search, any second potential only recalculates the energies, with no atom moved, and its figures aren't given here.", "In hindsight, the atoms don't move in step in the hops whose moves are 2.52 and 2.39 Å; and 2.93 and 2.52 Å; and 3.08 and 0.80 Å, though they're said to move together. At the top of each path, at least one of them has under a third of the fastest one's pace, for the length of its move.", "The remaining notes are on the crystal's structure and ground state.", "Learned potentials relaxed some other structures of this formula and put them higher, and DFT didn't calculate them, so one may still be lower."]}, "run_times": {"this_calculation": ["The learned potential PET-MAD, relaxations and nudged elastic bands for an interstitial's hops (65 atoms, at least 16 paths, minima and saddles relaxed again with 257 atoms): 75 min on 16 vCPUs (AMD EPYC).", "The learned potential PET-OMat, relaxations and nudged elastic bands for an interstitial's hops (65 atoms, at least 25 paths, minima and saddles relaxed again with 257 atoms): 70 min on 16 vCPUs (AMD EPYC).", "Together these used 39 vCPU-hours."]}}